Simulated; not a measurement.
{"property": "capture of carriers at a defect's level", "host": "Hf₀.₅Zr₀.₅O₂ in hafnia's polar orthorhombic form, with Hf and Zr in alternate (001) planes", "formula": "HfZrO4", "space_group": "Pc", "defect": "Mg on a site of Hf next to Y on a site of Zr", "symbol": "Mg_Hf–Y_Zr", "level": "(-1/-2)", "series": ["Capture at the levels of Mg_Hf–Y_Zr in Hf₀.₅Zr₀.₅O₂ in hafnia's polar orthorhombic form, with Hf and Zr in alternate (001) planes", "Capture at the (-1/-2) level of Mg_Hf in Hf₀.₅Zr₀.₅O₂ in hafnia's polar orthorhombic form, with Hf and Zr in alternate (001) planes, alone and with a neighbouring defect", "Capture at the (-1/-2) level of Y_Zr in Hf₀.₅Zr₀.₅O₂ in hafnia's polar orthorhombic form, with Hf and Zr in alternate (001) planes, alone and with a neighbouring defect"], "method": "Every value is calculated by DFT, and not measured, in our plane-wave PAW DFT code. Each is under its method's name: the screened hybrid HSE06; DD-r²SCAN, which is r²SCAN with a share of 1/ε∞ = 0.205 of unscreened exact exchange; the middle-range hybrid HISS; or plain r²SCAN, whose gap is too narrow. The cell has 144 sites, on r²SCAN's lattice, with one mean-value k-point and smooth cutoffs centred on 510 eV (HSE06 and HISS) and 540 eV (DD-r²SCAN and r²SCAN). Each charge's start came from a search of many sites, shapes and spins in r²SCAN and HSE06, on an earlier build. HSE06 relaxed those starts. To find two states that a downhill path joins, one charge's structure is then given the other charge and relaxed. Each method relaxed both states at those spins, and followed each along the line through the minima, with closed shells kept unpolarised. Lower electronic states were searched for at both minima's structures, and not at the other points. The points take a looser SCF tolerance than the default, which moved a test's energy by under 0.2 meV. Where the carrier leaves its orbital on the defect, the difference of the two curves is extended as a straight line. Levels have Kumagai and Oba's correction (Phys. Rev. B 89, 195205), and count from that method's own band edges. The ions beyond the cell are added, as a second vibration that a point charge displaces, to the relaxation energies, Huang–Rhys factors, light, barriers and cross-sections. Cross-sections follow Alkauskas, Yan and Van de Walle (Phys. Rev. B 90, 075202), on each method's anharmonic curves. All take HSE06's electron–phonon coupling with the bands within 26 meV of the edge, uncorrected for the cell's charge, and a point charge's Sommerfeld factor at HSE06's harmonic mean mass. That analysis is by our own code. There is no spin–orbit coupling, dispersion term, vibrational entropy or narrowing of the gap by vibrations.", "lab_check": {"result": "This kind missed most of the marks that were set before it was compared with measurements. Only its levels passed. The figures are HSE06's, mostly for Si, Ge and GaN, and no gate oxide or silicon nitride was checked.", "levels": "Passed in HSE06 and DD-r²SCAN, and missed in the other two. 55 of 57 were found, and missed by 0.13 eV on average (10% of the gap), and by up to 0.67. DD-r²SCAN's missed by 0.13, HISS's by 0.18 and r²SCAN's by 0.28. Differences within a host missed by 0.14 eV, which is 90% of their mean size, though those over 0.2 eV had the right sign in 93% of pairs. The only three in oxides (Ga₂O₃ and ZnO) were all about 0.4 eV too shallow (34 to 71% of their depth). HSE06's gaps of GaN and AlN are 8% too narrow, and the other hybrids' 5 to 16% too wide. Oxides' gaps may be further off.", "relaxation_energies": "Missed. 20 were too large by 0.17 eV on average (53% of the measured mean), as an offset and not a factor, and the other hybrids' were larger still. In GaN about 0.07 eV of that comes from how the measured ones are defined. Changes within a host were good to 28%, and those over 0.1 eV had the right sign in 96% of pairs. Ten phonon energies were 37% too low, largely as they leave out the ions beyond the cell.", "light": "Missed. All 16 energies were too low, by 0.45 eV on average (17%; DD-r²SCAN's missed by 12% and HISS's by 11%) and by up to 1.3 in ZnO, though changes over 0.2 eV within a host all had the right sign. Ten widths in GaN were within 11% on average, but their order was unreliable.", "cross_sections": "Missed badly. 30 of 44 got a value. The 16 that release under three times their relaxation energy were off by a median factor of 10, and by up to 10⁵. The other 14 were off by a median factor of about 6,000, and by up to 10¹⁰ or more, nearly all too low, as were all 7 at attractive centres.", "barriers": "Missed. The cross-sections' own had a value for only 11, which missed by 0.02 eV on average, or as much as their size. Of the 16 classical barriers on the curves, 8 were under 0.1 eV, and the rest were 0.12 to 2.3 eV. So a high barrier or a small cross-section here doesn't show that the real capture is slow."}, "known_error": "A random sample, of 69 levels of 25 defects, was repeated in HSE06 in a cell about twice as large, at one k-point. In gaps over 2 eV the levels moved by 0.3% of the gap on average, the relaxation energies by 1.5% of their mean and the barriers by 5% of theirs. In narrower gaps those were 1.3%, 7% and 27%, the last mostly in a few cases. Cross-sections typically moved under twofold, but at worst by over 10⁵ (in Ge). By the later, fuller set of those repeats, about one in nine distances between the minima, and one in seven Huang–Rhys factors, moved by 10% or more. Searching 26 crossings in all coordinates changed their barriers by about 20% of their mean, and lowered 5 by over 0.1 eV. In a small cell, VASP's HSE06 repeated 172 sums of the two relaxation energies to 0.3% of their mean in the wider gaps, and to 0.5% in the narrower. In one more it ended in another electronic state, and was 55% higher. A barrier that rests on an extended curve is rough. Searching 61 defects again, with three times the random moves, found a lower state at 7 of their 183 stable charges (4%).", "definitions": "Q is the mass-weighted distance along the straight line from the higher charge's minimum (x = 0) to the lower's (x = 1). A charge's relaxation energy is its energy at the other's structure above its own minimum. Its phonon energy is from the cell's curvature along Q about that minimum, and its Huang–Rhys factor counts the phonons in its relaxation. A barrier on the curves is the least classical energy at which the two states meet, with the carrier at its band's edge. Tunnelling or a crossing off the line can make a real activation energy far lower, and a repulsive centre's field adds to it. Marcus's is (released − λ)²/4λ, for the mean relaxation energy λ, where the two are within twofold. A capture is inverted if it releases more than the final charge's relaxation energy. Light's energies are vertical ones, between the level and that band's edge. They're given where they lie in the gap and both charges keep the carrier on the defect, and don't show that it glows. A width is at half height, for a Gaussian. It takes one vibration along the line for all those in the cell, and so is narrower than they would give wherever soft and stiff ones both take part. A cross-section is for direct capture by many phonons alone, into one final structure, and is the coefficient over √(3kT/m), with the density-of-states mass. It leaves out capture through excited or hydrogen-like states, other vibrations, Auger capture and light, so a real one can be far larger. The carrier is taken to be in its band, though many oxides trap holes by themselves. A host's atom between the sites, with an empty site beside it, has sometimes just swung aside by about 1 Å, with its bonds whole. A small v is a vacancy.", "notes_with_values_in_HSE06_unless_they_name_another_method": ["In this host HSE06 traps a hole with no defect, about 0.35 eV from its band's edge. So a defect binds one only by as much as its level is deeper than that.", "Some of these results are doubtful; see the notes after them."], "band_gap_eV": {"HSE06": 5.62, "DD-r²SCAN": 6.33, "HISS": 6.49, "r²SCAN": 4.47}, "level_above_valence_band_eV": {"HSE06": 1.66, "DD-r²SCAN": 1.76, "HISS": 2.12, "r²SCAN": 0.62}, "distance_between_the_minima_u½Å": {"HSE06": 5.76, "DD-r²SCAN": 5.81, "HISS": 5.97, "r²SCAN": 5.5}, "longest_move_of_an_atom_Å": {"HSE06": 0.76, "DD-r²SCAN": 0.75, "HISS": 0.78, "r²SCAN": 0.73}, "part_of_each_relaxation_energy_from_ions_beyond_the_cell_eV": 0.29, "states": [{"charge": -1, "net_spin_μB": 0, "structure_in_HSE06": "One Y lies on a 7-fold site of Zr, with 8 O at 2.13 to 2.93 Å. One Mg lies on a 7-fold site of Hf, with 7 O at 2.08 to 2.65 Å. Those two atoms are 3.81 Å apart. Of the host's other atoms, these have drawn together: O–O from 2.72 to 1.46 Å. Of the host's other atoms, these have drawn apart: O–Hf from 2.14 to 3.09 Å.", "relaxation_energy_eV": {"HSE06": 2.59, "DD-r²SCAN": 2.64, "HISS": 3.43, "r²SCAN": 1.26}, "phonon_energy_meV": {"HSE06": 65, "DD-r²SCAN": 65, "HISS": 71, "r²SCAN": 58}, "Huang_Rhys_factor": {"HSE06": 39.0, "DD-r²SCAN": 40.0, "HISS": 48.0, "r²SCAN": 20.0}}, {"charge": -2, "net_spin_μB": 1, "structure_in_HSE06": "One Y lies on a 7-fold site of Zr, with 8 O at 2.14 to 3.04 Å. One Mg lies on a 7-fold site of Hf, with 7 O at 2.06 to 2.55 Å. Those two atoms are 3.85 Å apart.", "relaxation_is_a_rough_one_from_an_extended_curve_in": "HSE06, DD-r²SCAN, HISS and r²SCAN", "relaxation_energy_eV": {"HSE06": 4.57, "DD-r²SCAN": 4.76, "HISS": 5.17, "r²SCAN": 4.22}, "phonon_energy_meV": {"HSE06": 31, "DD-r²SCAN": 32, "HISS": 33, "r²SCAN": 30}, "Huang_Rhys_factor": {"HSE06": 140.0, "DD-r²SCAN": 140.0, "HISS": 150.0, "r²SCAN": 130.0}}], "electron_capture": {"reaction": "Mg_Hf–Y_Zr(-1) + e⁻ → Mg_Hf–Y_Zr(-2)", "centre": "repulsive", "energy_released_eV": {"HSE06": 3.96, "DD-r²SCAN": 4.57, "HISS": 4.38, "r²SCAN": 3.85}, "barrier_rests_on_an_extended_curve_in": "HSE06, DD-r²SCAN, HISS and r²SCAN", "barrier_on_the_curves_eV": {"HSE06": 0.03, "DD-r²SCAN": 0.0, "HISS": 0.05, "r²SCAN": 0.01}, "Marcus's_barrier_eV": {"HSE06": 0.01, "DD-r²SCAN": 0.05, "HISS": 0.0}, "no_cross_section": "No usable electron–phonon coupling was obtained."}, "hole_capture": {"reaction": "Mg_Hf–Y_Zr(-2) + h⁺ → Mg_Hf–Y_Zr(-1)", "centre": "attractive", "energy_released_eV": {"HSE06": 1.66, "DD-r²SCAN": 1.76, "HISS": 2.12, "r²SCAN": 0.62}, "barrier_rests_on_an_extended_curve_in": "r²SCAN", "Marcus's_barrier_eV": {"HSE06": 0.26, "DD-r²SCAN": 0.25, "HISS": 0.28}, "no_cross_section": "No usable electron–phonon coupling was obtained."}, "agreement_between_methods": {"the_level_lies": {"in the gap's lower half": "HSE06, DD-r²SCAN, HISS and r²SCAN"}, "the_lower_barrier_on_the_curves_is": {"the electron's": "HSE06, DD-r²SCAN, HISS and r²SCAN"}, "the_electron's_capture_is": {"not inverted": "HSE06, DD-r²SCAN, HISS and r²SCAN"}, "the_hole's_capture_is": {"not inverted": "HSE06, DD-r²SCAN, HISS and r²SCAN"}, "range_of_λ_among_the_hybrids_as_percent_of_its_mean": 19}, "atoms_in_HSE06": {"orbital_that_takes_the_carrier": "By Löwdin's projections at x = 0.43 and one k-point, which can make like atoms differ, it has 49% on O6 (mostly p) and 36% on O13 (mostly p), and 5% on the half of the atoms that is furthest from the defect.", "bonds_and_near_distances_that_change_most_Å_from_-1_to_-2": ["O6–O13 1.462 → 2.495", "O13–Hf3 3.094 → 2.219", "Zr1–O6 2.950 → 3.162", "O15–Hf2 2.094 → 2.212", "Hf1–O16 2.416 → 2.304", "Zr1–O14 2.167 → 2.277"], "columns": "atom | place at x = 0, in Å from the defect's middle | move to x = 1, in Å | moments at x = 0 and 1, in μB | Bader charges likewise", "nearest_atoms": ["Y1 | -0.18 1.35 -1.33 | -0.01 0.01 -0.03 | 0.00 0.01 | 2.28 2.27", "Mg1 | 0.18 -1.35 1.33 | 0.02 -0.01 0.01 | 0.00 0.01 | 1.77 1.77", "O1 | -1.33 -2.29 2.42 | 0.02 -0.01 0.03 | 0.00 0.00 | -1.42 -1.41", "O2 | 0.64 -0.28 3.09 | 0.00 -0.01 0.03 | 0.00 0.01 | -1.39 -1.39", "O3 | 1.36 -2.69 2.49 | 0.01 0.00 0.01 | 0.00 0.00 | -1.41 -1.41", "O4 | 0.68 -0.39 -2.21 | 0.01 0.00 0.01 | 0.00 0.00 | -1.38 -1.38", "O5 | 1.68 -0.16 0.36 | 0.08 -0.04 0.02 | 0.00 0.04 | -1.42 -1.40", "O6 | -1.17 0.09 0.49 | 0.27 0.12 0.09 | 0.00 0.78 | -0.78 -0.91", "O7 | 1.18 -2.71 -0.09 | 0.02 -0.01 0.00 | 0.00 0.00 | -1.42 -1.42", "O8 | 1.20 2.48 -0.01 | -0.01 -0.01 0.00 | 0.00 0.01 | -1.40 -1.40", "O9 | -1.99 0.31 -2.23 | -0.06 0.03 0.09 | 0.00 0.01 | -1.36 -1.37", "O10 | -1.33 2.81 -2.65 | -0.01 0.02 -0.01 | 0.00 0.00 | -1.41 -1.41", "O11 | -1.48 2.78 0.00 | -0.04 -0.03 -0.01 | 0.00 0.00 | -1.40 -1.40", "O12 | 1.42 2.47 -2.66 | 0.00 0.00 0.00 | 0.00 0.00 | -1.39 -1.40", "O13 | -2.60 -0.22 0.39 | -0.75 -0.05 0.07 | 0.00 0.10 | -0.77 -1.34", "Hf1 | -2.52 -3.63 1.18 | 0.00 0.00 0.00 | 0.00 0.00 | 2.77 2.77", "Hf2 | -2.54 1.61 1.34 | -0.04 -0.17 -0.09 | 0.00 0.00 | 2.73 2.76", "Zr1 | -2.78 -1.38 -1.50 | -0.08 0.06 0.12 | 0.00 0.00 | 2.71 2.72", "O14 | -1.26 -2.35 -2.71 | -0.01 0.03 0.04 | 0.00 0.00 | -1.38 -1.39", "O15 | -1.25 2.79 2.49 | -0.03 -0.04 -0.02 | 0.00 0.00 | -1.39 -1.39", "O16 | -4.18 -2.42 -0.09 | 0.01 -0.21 0.01 | 0.00 0.00 | -1.39 -1.39", "Hf3 | -5.33 -1.39 1.27 | 0.15 0.08 -0.07 | 0.00 0.01 | 2.74 2.77"]}, "curves_in_HSE06": {"columns": "x | Q in u½Å | the cell's energy in eV above its own minimum, of Mg_Hf–Y_Zr(-1) | of Mg_Hf–Y_Zr(-2). Brackets mark a point that the curve leaves out, as one charge's electrons are changing their state there or before it, and a dash one that wasn't obtained.", "points": ["-0.31 | -1.79 | 2.666 | –", "-0.25 | -1.42 | 1.451 | –", "-0.18 | -1.01 | 0.632 | –", "-0.12 | -0.69 | 0.261 | (4.383)", "0.00 | 0.00 | 0.000 | (4.018)", "0.14 | 0.82 | 0.229 | 2.796", "0.29 | 1.65 | 0.714 | 1.686", "0.43 | 2.47 | 1.250 | 0.967", "0.57 | 3.29 | 1.710 | 0.518", "0.71 | 4.11 | 2.028 | 0.235", "0.86 | 4.94 | 2.203 | 0.063", "1.00 | 5.76 | 2.299 | 0.000", "1.22 | 7.01 | (2.545) | 0.209", "1.36 | 7.80 | (2.950) | 0.655", "1.49 | 8.57 | (3.696) | 1.459", "1.61 | 9.27 | (4.842) | 2.666"]}, "host_crystal": {"primitive_cell_Å": ["0.0000 5.0511 0.0000", "-0.0077 0.0000 5.0781", "5.2654 0.0000 -0.0080"], "supercell_matrix": [[-2, 1, -1], [1, -2, -1], [-1, -2, 1]], "nearest_image_Å": 12.5, "means_over_directions_in_r²SCAN": {"optical_permittivity": 4.88, "static_permittivity": 23.6, "mean_longitudinal_optical_phonon_meV": 83}, "masses_of_one_band_and_valley_in_HSE06": {"electron": {"density_of_states": 1.8, "harmonic_mean": 1.8}, "hole": {"density_of_states": 2.5, "harmonic_mean": 1.7}}}, "notes_on_the_results": {"notes_with_values_in_HSE06_unless_they_name_another_method": ["At the other charge's structure Mg_Hf–Y_Zr(-1) has a lower electronic state than the one whose values are given: by 0.81 eV in HSE06 (net spin 2 μB), 0.99 eV in DD-r²SCAN (net spin 0 μB), 1.31 eV in HISS (net spin 2 μB) and 0.44 eV in r²SCAN (net spin 2 μB).", "Mg_Hf–Y_Zr(-2) is never the lowest charge (a negative U), by at least 0.16 eV: -1 and -3 are equal at 1.50 eV from the valence band's edge.", "When the search's Mg_Hf–Y_Zr(-1), which is 0.29 eV above the lowest, was given an electron, it relaxed to a state 0.24 eV above the lowest Mg_Hf–Y_Zr(-2).", "In HSE06, DD-r²SCAN, HISS and r²SCAN an atom moves by over 0.6 Å, so one straight vibration describes the change only roughly.", "In r²SCAN the relaxation energy of Mg_Hf–Y_Zr(-1) is from a calculated point that the curves leave out, where the carrier has partly spread. The extended curve passes above it, at 1.54 eV, since the spreading lowers that point and the extension can overshoot, so the hole's barrier is rough."]}, "run_times": ["HSE06 relaxation and search for lower electronic states in our DFT code, 4 runs (144 atoms): 30 to 60 s each on one H100.", "HSE06 in our DFT code: both charges' relaxations, the points of both curves, and the searches for lower electronic states (144 atoms): 308 s on one H100.", "HSE06 relaxation of the perfect supercell, and band edges in the primitive cell, in our DFT code (144 atoms): 24 s on one H200.", "DD-r²SCAN in our DFT code: both charges' relaxations, the points of both curves, and the searches for lower electronic states (144 atoms): 384 s on one H100.", "DD-r²SCAN relaxation of the perfect supercell, and band edges in the primitive cell, in our DFT code (144 atoms): 24 s on one H200.", "HISS in our DFT code: both charges' relaxations, the points of both curves, and the searches for lower electronic states (144 atoms): 379 s on one H100.", "HISS relaxation of the perfect supercell, and band edges in the primitive cell, in our DFT code (144 atoms): 34 s on one H200.", "r²SCAN in our DFT code: both charges' relaxations, the points of both curves, and the searches for lower electronic states (144 atoms): 1,133 s on 32 vCPUs (Intel Xeon 6975P-C).", "r²SCAN relaxation of the perfect supercell, and band edges in the primitive cell, in our DFT code (144 atoms): 17 s on 32 vCPUs (AMD EPYC)."]}